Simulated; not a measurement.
{"formula": "Mg3ZnO4", "space_group": "P4/mmm", "property": "large polarons", "method": {"name": "r²SCAN, by Fröhlich's model and Feynman's solution of it, from the band masses, the Born charges and the vibrations at Γ", "program": "dft", "known_error": "In our tests on six simple semiconductors and halides, the electrons' coupling lay within 20% of the value that follows from measurements in five (listed by Devreese, arXiv:cond-mat/0004497) and was half of it in CuCl (whose measured phonon we took from memory), and holes, edges of d or f bands and compounds of Pb, Bi or Po weren't tested."}, "notes": ["Masses are in electron masses, at the polar phonons' energy from each band edge, and α is the Fröhlich coupling. The model leaves out short-range forces, which can trap a carrier whatever its α.", "Here k is in the reciprocal vectors of the cell that is given.", "The remaining notes are on the crystal's structure and ground state.", "The gap in r²SCAN is typically 20 to 30% too narrow, by our tests."], "structure": {"cell": {"a": 2.987, "c": 8.439}, "sites": [["Mg", "1a", 0, 0, 0], ["Mg", "2h", 0.5, 0.5, 0.2505], ["Zn", "1b", 0, 0, 0.5], ["O", "1c", 0.5, 0.5, 0], ["O", "1d", 0.5, 0.5, 0.5], ["O", "2g", 0, 0, 0.2476]], "relaxed_in": "r²SCAN", "starting_structure": "a calculated one from the Alexandria database"}, "values": {"electron_frohlich_coupling": 1.64, "electron_polaron_binding_meV": 136, "electron_polaron_mass_m_e": 0.48, "hole_frohlich_coupling": null, "hole_polaron_binding_meV": null, "hole_polaron_mass_m_e": null, "mean_longitudinal_polar_phonon_meV": 81}, "ground_state": {"method": "r²SCAN", "program": "dft", "energy_above_hull_meV_per_atom": 24, "magnetic_order": "none"}, "notes_on_the_results": {"notes": ["ε∞ is 3.40 and ε₀ is 12.3, and 1/ε∞ − 1/ε₀, as a mean over directions, is 0.213. The longitudinal polar modes that screen most lie at about 84 meV.", "Electrons, at Γ: the conductivity mass is 0.35, and α uses ⟨√m⟩² = 0.35. Summed over the polar modes, α is 1.64, and with a mean phonon of 81 meV the length √(ħ/2mω) is 11.6 Å. The polaron is bound by 136 meV, and its mass is 0.48.", "Holes, at X: the conductivity mass is 0.89, and α uses ⟨√m⟩² = 1.3. Summed over the polar modes, α is 3.18, and with a mean phonon of 81 meV the length √(ħ/2mω) is 6.0 Å. The polaron is bound by 270 meV, and its mass is 3.2. With the band's anisotropy, the coupling is taken to add to the polaron's mass as α = 4.80 would in a round band. By direction and band, the masses run from about 0.40 to 49 or more, so one mass stands for them only roughly. So heavy a carrier, with so short a length, may really be a small polaron, which this model doesn't describe. None of these numbers for the holes counts as a value, since in r²SCAN another valley at a point near k = (0.5, 0, 0.39), or a flat stretch of the band, lies within 0.05 eV of their edge, and the model leaves that out."]}, "run_times": {"this_property": ["r²SCAN DFPT Γ-point phonons, permittivity and Born charges with their ground state (8 atoms, 128 k-points, further k-points of its own for the field's response): 21 s on 4 vCPUs (AMD EPYC).", "r²SCAN single point with band energies, 4 runs (8 atoms, 128 k-points): from 5 s (bands at 49 k-points) to 7 s (bands at 56 k-points) on 4 vCPUs (AMD EPYC), summing to 22 s.", "Together these used 2.9 vCPU-minutes."]}}